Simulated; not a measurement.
{"formula": "LaCo9Si4", "space_group": "I4/mcm", "property": "a calculation that gave no result", "of": {"calculation": "magnetocrystalline anisotropy", "settings": {"functional": "r2SCAN", "self-consistent": false}}, "method": {"name": "magnetocrystalline anisotropy, for the crystal as relaxed in r²SCAN", "program": "dft"}, "notes": ["The remaining notes are on the crystal's structure and ground state.", "r²SCAN can give a metal moments that are too large, or that the real one lacks, and can choose the wrong order."], "structure": {"cell": {"a": 7.725, "c": 11.616}, "sites": [["La", "4a", 0, 0, 0.25], ["Co", "4d", 0, 0.5, 0], ["Co", "16k", 0.0676, 0.1972, 0], ["Co", "16l", 0.1272, 0.6272, 0.3201], ["Si", "16l", 0.1674, 0.6674, 0.1236]], "relaxed_in": "r²SCAN", "starting_structure": "a calculated one from the Materials Project"}, "ground_state": {"method": "r²SCAN", "program": "dft", "energy_above_hull_meV_per_atom": 0, "magnetic_order": "ferromagnetic"}, "notes_on_the_results": {"notes": ["The anisotropy is not settled, since spin–orbit coupling cants the spins or mixes the levels too strongly for second variation to hold. Second variation gives K = 0.277 MJ/m³, which isn't given as a value. Spin–orbit coupling is added to the collinear state by second variation. In r²SCAN the spin moments within atomic spheres are La −0.08, Co1 1.26, Co2 1.66, Co3 0.87, Si −0.05 μB. The net spin moment gives μ₀M = 0.68 T. The finest k-mesh has 3,375 points, with 189 empty bands and a smearing of 0.1 eV."]}, "run_times": {"this_calculation": ["r²SCAN single point with force-theorem magnetic anisotropy, 3 runs (28 atoms, 5×5×5 k-mesh, spin-polarised): from 95 s to 14 min (15×15×15 k-mesh for the non-self-consistent bands) on 16 vCPUs (AMD EPYC), summing to 21 min.", "pymatgen, Ewald sums of magnetic dipoles: 1 s on 4 vCPUs (AMD EPYC).", "Together these used 5.7 vCPU-hours."]}}